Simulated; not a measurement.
{"formula": "Rh3Pt3B2", "space_group": "Cmcm", "property": "core-level shift in X-ray photoemission", "of": {"line": "Rh 3d", "reference": "rhodium, in space group 225"}, "method": {"name": "r²SCAN without spin–orbit coupling, with a core electron lifted to the Fermi level on one atom in a supercell of 80 atoms, and the valence electrons relaxed (ΔSCF). Our own script subtracts the reference crystal's result", "program": "VASP 6.6.1", "known_error": "In our tests on 43 lines of metals it missed the measured shifts by 0.3 eV on average, and Pd's and Pt's in intermetallics were about 0.6 too high."}, "notes": ["The sites of Rh are numbered as the structure lists them, and a value without a site is the mean over its atoms.", "A positive shift is a higher binding energy than the reference's. The initial-state part is from the level's depth in the ground state, and the screening part is positive where the hole is screened less well than in the reference. Satellites, vibrations and surfaces are left out.", "The level's depth is from the crystal's own cell, and the screening part from two runs of the supercell with the same settings, with the hole and without. There the hole's atom is a species of its own, and the others may have softer PAW files.", "The reference was calculated at its measured structure."], "structure": {"cell": {"a": 3.577, "b": 10.56, "c": 10.918}, "sites": [["Rh", "4c", 0, 0.1585, 0.25], ["Rh", "8f", 0, 0.1545, 0.5025], ["Pt", "4c", 0, 0.8502, 0.25], ["Pt", "8f", 0, 0.491, 0.6255], ["B", "8f", 0, 0.3091, 0.1161]], "relaxed_in": "r²SCAN", "starting_structure": "a calculated one from the Alexandria database"}, "values": {"binding_energy_from_the_fermi_level_eV": 307.05, "binding_energy_shift_eV": -0.15, "initial_state_part_eV": -0.27, "screening_part_eV": 0.12, "binding_energy_from_the_fermi_level_by_site_eV": {"Rh1": 306.88, "Rh2": 307.13}, "binding_energy_shift_by_site_eV": {"Rh1": -0.31, "Rh2": -0.07}, "initial_state_part_by_site_eV": {"Rh1": -0.37, "Rh2": -0.23}, "screening_part_by_site_eV": {"Rh1": 0.05, "Rh2": 0.16}, "counted_from": "the Fermi level", "reference_counted_from": "the Fermi level"}, "ground_state": {"method": "r²SCAN", "program": "our DFT code", "energy_above_hull_meV_per_atom": 54, "magnetic_order": "none"}, "run_times": {"this_property": ["VASP, r²SCAN ground state with its core levels, 2 runs: 19 s (1 atom, 25×25×25 k-mesh) and 13 min (16 atoms, 450 k-points) on 16 vCPUs (AMD EPYC).", "VASP, r²SCAN ΔSCF core-level binding energy from a ground state and a core-hole run, 3 runs: from 7.0 min (27 atoms, 4×4×4 k-mesh) to 34 min (80 atoms, 3×3×3 k-mesh) on 16 vCPUs, summing to 66 min.", "Together these used 21 vCPU-hours.", "Its runs, timed or not, include those on its reference."]}}